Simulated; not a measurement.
{"formula": "Ba4CoTi2O10", "space_group": "Cmce", "property": "relaxed structure and formation energy", "method": {"name": "r²SCAN+U (U = 2.3 eV on Co and 1.4 eV on Ti)", "program": "dft", "known_error": "On oxides and halides with a U in our tests, it missed measured formation enthalpies by 0.03 eV per atom and volumes by 1% on average. Its competing phases and elements may have used one too. Put on one zero, their energies agreed within 0.13 meV per atom in nine of ten, but about one magnetic run in fifty ended in another state."}, "notes": ["A learned potential took the relaxation's first steps, and DFT finished it. No distortion of lower symmetry was looked for, except any that an order of spins or orbitals brings, so the crystal may be unstable against one.", "The hull is built from a list of measured and predicted phases of these elements, in the same method. Most of those were relaxed by a learned potential and then loosely by DFT, which in a few left the potential's cell as it was.", "The energies of the metals with a U, and of O₂, F₂ and Cl₂, each have a shift that is fitted to measured formation enthalpies.", "A label such as Ba1 counts that element's sites, in the structure's order.", "The formation energy is relative to bcc Ba, Co's fitted energy, Ti's fitted energy and O₂'s fitted energy.", "Our list of phases has no other structure of this formula, so none was compared.", "In our tests on oxides, the gap in r²SCAN with a U missed measured ones by 0.5 eV on average, and was about as often too wide as too narrow.", "r²SCAN+U can choose the wrong magnetic order, or give one to a crystal that really has none."], "caution": "Some of these results are doubtful; see the notes after them.", "values": {"formation_energy_eV_per_atom": -2.953, "energy_above_hull_meV_per_atom": 0, "band_gap_eV": 1.92, "gap_is_direct": false, "least_direct_gap_eV": 1.98, "density_g_per_cm3": 5.79, "volume_Å3_per_atom": 14.58, "magnetic_order": "ferromagnetic", "kind_of_order_is_decided_in_this_method": false, "net_moment_μB_per_formula_unit": 1.0, "dimensions_of_bonding": 3, "is_polar": false, "nearest_neighbours_Å": {"Ti–O": 1.81, "Co–O": 1.88, "Ba–O": 2.66}, "neighbours": {"Ba1": "10 O at 2.66 to 2.90 Å", "Ba2": "11 O at 2.74 to 3.39 Å", "Co": "6 O (2 at 1.88 and 4 at 1.91 Å) [CoO₆ octahedron, angles 84 to 96°]", "Ti": "6 O at 1.81 to 2.21 Å [TiO₆ octahedron, uneven bonds, angles 76 to 98°]", "O1": "2 Ti at 1.92 Å (172° apart) and 4 Ba (2 at 2.90 and 2 at 3.07 Å)", "O2 and O4": "1 Co at 1.88 to 1.91 Å, 1 Ti at 2.02 to 2.21 Å (Co–O–Ti 79 to 84°) and 4 Ba at 2.74 to 2.89 Å", "O3": "1 Ti at 1.81 Å and 5 Ba at 2.66 to 3.39 Å"}, "shortest_distances_of_other_pairs_Å": {"Co–Ti": 2.63, "Ba–Co": 3.41, "Ba–Ti": 3.44, "Ba–Ba": 3.68, "Ti–Ti": 3.83}, "lowest_mixture_of_other_formulas": [{"formula": "Ba3Ti2O7", "space_group": "Fmm2", "share_of_atoms": 0.706, "formation_energy_eV_per_atom": -3.348, "structure_is_from": "the Materials Project"}, {"formula": "BaCoO3", "space_group": "P6_3/mmc", "share_of_atoms": 0.294, "formation_energy_eV_per_atom": -1.956, "structure_is_from": "the Materials Project"}], "energy_above_that_mixture_meV_per_atom": -15}, "structure": {"cell": {"a": 5.768, "b": 13.309, "c": 12.911}, "sites": [["Ba", "8f", 0, 0.0343, 0.362], ["Ba", "8f", 0, 0.2373, 0.0996], ["Co", "4a", 0, 0, 0], ["Ti", "8f", 0, 0.1309, 0.8477], ["O", "8e", 0.25, 0.3798, 0.25], ["O", "8f", 0, 0.0352, 0.1413], ["O", "8f", 0, 0.2342, 0.3621], ["O", "16g", 0.2207, 0.1011, 0.9654]], "relaxed_in": "r²SCAN+U (U = 2.3 eV on Co and 1.4 eV on Ti)", "before_relaxation": {"source": "a guess, made by putting other elements into another crystal's structure, and relaxing or resizing it with learned potentials", "space_group": "Cmce", "cell": {"a": 5.759, "b": 13.287, "c": 12.917}, "sites": [["Ba", "8f", 0, 0.0345, 0.3624], ["Ba", "8f", 0, 0.2387, 0.0989], ["Co", "4a", 0, 0, 0], ["Ti", "8f", 0, 0.1297, 0.8484], ["O", "8e", 0.25, 0.3812, 0.25], ["O", "8f", 0, 0.0357, 0.1399], ["O", "8f", 0, 0.2346, 0.3624], ["O", "16g", 0.2217, 0.1011, 0.9657]]}}, "notes_on_the_results": {"notes": ["Another state ties with parallel spins, which are shown by convention.", "The lowest orders that were compared lie within 1 meV per magnetic atom of each other, so in this method the crystal would order only below about 10 K, if at all, unless other pairs of spins couple more strongly.", "Through its 10 O, Ba1 shares faces with 7 Ba, 2 Co and 3 Ti, an edge with 1 Ba, and corners with 6 Ba, 1 Co and 3 Ti. Through its 11 O, Ba2 shares faces with 8 Ba, 1 Co and 4 Ti, an edge with 1 Ba, and corners with 8 Ba, 2 Co and 1 Ti. Through its 6 O, Co shares faces with 6 Ba and 2 Ti, and corners with 6 Ba. Through its 6 O, Ti shares faces with 7 Ba and 1 Co, and corners with 4 Ba and 2 Ti (Ti–O–Ti 172°).", "The relaxed crystal is itself among the listed phases, one built by analogy with a form of Ba₄PtTi₂O₁₀.", "The magnetic order is undecided, since the lowest states are too close to rank with confidence.", "The gap depends on the order: in r²SCAN+U and on the same k-points, another state, with opposed spins and no net moment, has a gap that is 0.07 eV wider.", "Occupations of the d shells' natural orbitals, out of 1 for each spin, with U = 2.3 eV on Co and 1.4 eV on Ti: Co, majority 1.00 × 2, 0.99, 0.56, 0.54 and minority 1.00, 0.99, 0.44, 0.40, 0.20; Ti, 0.30, 0.28, 0.20, 0.19, 0.17 in both spins.", "The electrons with a U may settle in several states, and this is the lowest that a search found in this cell.", "The band gap is indirect, from Γ to a point near k = (0.5, 0, 0). Both edges of the gap belong to the minority spin. The least direct gap within one spin lies at a point near k = (0.28, 0, 0). Here k is in the reciprocal axes of the conventional cell."]}, "run_times": {"relaxation_and_ground_state": ["The learned potential PET-OMat, first guess at the structure, which DFT may not use (34 atoms): 8 s on 4 vCPUs (AMD EPYC).", "r²SCAN+U single point, 24 runs (spin-polarised): from 11 s (34 atoms, 24 k-points, light settings) to 2.6 min (68 atoms, 54 k-points, light settings) on 16 vCPUs (AMD EPYC), summing to 18 min.", "r²SCAN+U single point, 4 runs (34 atoms): from 21 s (24 k-points, light settings) to 41 s (16 k-points, spin-polarised) on 4 vCPUs (AMD EPYC), summing to 1.9 min.", "r²SCAN+U relaxation, 4 runs (spin-polarised, 8 steps): from 44 s (34 atoms, 24 k-points) to 1.8 min (68 atoms, 24 k-points) on 16 vCPUs, summing to 4.5 min.", "r²SCAN+U search for the lowest filling of the orbitals, 2 runs (34 atoms, 12 k-points, spin-polarised, light settings): 48 s to 19 min each on 4 vCPUs (AMD EPYC).", "r²SCAN+U single point with band energies, 2 runs (34 atoms, 96 k-points, spin-polarised): 36 s (bands at 24 k-points) and 57 s (bands at 49 k-points) on 16 vCPUs (AMD EPYC).", "Together these used 7.8 vCPU-hours."]}}